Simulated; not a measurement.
{"formula": "Mg6Ag5", "space_group": "Immm", "property": "orbital make-up of the electronic states", "method": {"name": "r²SCAN, with Löwdin's projections of the states", "program": "our DFT code", "known_error": "In our tests on 61 crystals, our DFT code and VASP agreed within 0.05 eV on a centre and 1 point on a share nine times in ten, but another choice of orbitals often changes a share by 10 to 60% of itself, and typically moves a centre by 0.1 eV, or by 0.3 for an early metal's d and 0.7 for a metal's p."}, "notes": ["Our DFT code projects the states on free atoms' orbitals, made orthogonal by Löwdin's method, and our own script averages over energy, so counts and shares are approximate.", "A shell's centre is the mean energy of the middle 80% of its filled states, over all its element's atoms, and its marks are the means around their 10% and 90% points. Its count includes its share of the bonds, so a formally empty shell has one too.", "Energies are from the Fermi level, and states are counted down to −12 eV. A shell may have gaps between its marks, so its centre is a mean and needn't be a level. Weight in a distant band can pull a mark far out, and the centre too.", "Densities of states are of both spins, and are converged to about 5%, except beside narrow peaks and in dips. Those at the Fermi level are averaged over about 0.1 eV, so beside a steep edge they take in its tail."], "caution": "Some of these results are doubtful; see the notes after them.", "structure": {"cell": {"a": 4.642, "b": 6.591, "c": 13.817}, "sites": [["Mg", "4g", 0, 0.2613, 0], ["Mg", "8l", 0, 0.2427, 0.3387], ["Ag", "2b", 0, 0.5, 0.5], ["Ag", "4i", 0, 0, 0.1674], ["Ag", "4j", 0.5, 0, 0.3272]], "relaxed_in": "r²SCAN", "starting_structure": "a calculated one from the Alexandria database"}, "values": {"filled_shells": {"Ag 4d": {"electrons_per_atom": 9.9, "centre_eV": -5.38, "lower_mark_eV": -6.0, "upper_mark_eV": -4.7}}, "states_at_the_fermi_level_per_eV_per_atom": 0.31, "mean_states_per_eV_per_atom_in_ranges_from_the_fermi_level": {"−1.5 to 0 eV": 0.32, "−0.3 to 0 eV": 0.35, "0 to 0.3 eV": 0.3, "0 to 1.5 eV": 0.27}, "shares_at_the_fermi_level_percent": {"Ag 4d": 4, "the rest": 96}, "states_at_the_fermi_level_per_eV_per_atom_of_its_element": {"Ag 4d": 0.026}}, "ground_state": {"method": "r²SCAN", "program": "our DFT code", "energy_above_hull_meV_per_atom": 40, "magnetic_order": "none"}, "notes_on_the_results": {"notes": ["Within 1.5 eV of the Fermi level the density of states, per eV and atom and averaged over about 0.1 eV, is highest (0.37) at −0.25 eV. Within 1.5 eV of the Fermi level it is lowest (0.25) at +1.20 eV.", "The rest of the states lies in shells that aren't named, such as most elements' outer s, or in no orbital, as between the atoms. At the Fermi level it is so large that the named shells are a poor description. Most metals' empty p shells aren't projected on, so their neighbours' counts and shares take in part of that weight."]}, "run_times": {"this_property": ["Our DFT code, r²SCAN single point with density of states (11 atoms, 8×8×8 k-mesh, 15×15×15 k-mesh for the density of states): 48 s on 16 vCPUs (AMD EPYC)."]}}